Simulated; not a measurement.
{"formula": "Pb2(SO4)F2", "space_group": "C2/c", "property": "point defect", "of": {"defect": "C on O's site", "site": ["O", "8f", 0.0899, 0.3609, 0.2874]}, "method": {"name": "r²SCAN supercell at one k-point, searched from several starting structures in PBEsol, corrected for its size, and set against HSE06's band edges", "program": "VASP 6.6.1, with our DFT code for the band edges and the permittivity, and pydefect 0.10.1 for the correction", "known_error": "Twenty-four acceptors' levels were 0.26 eV from measured ones on average, and mostly too deep; formation energies were 0.5 eV off for Schottky and Frenkel pairs, nearly all in halides, and a like calculation of neutral oxygen vacancies was 0.8 eV off."}, "notes": ["The band edges are HSE06's, by our DFT code, 5.1 eV apart. Aligned by the mean electrostatic potential, HSE06's valence-band top lies 0.54 eV below r²SCAN's, and its conduction-band bottom 0.25 eV above r²SCAN's, whose gap is 4.26 eV with the supercell's settings. These values leave out spin–orbit coupling, which narrows the ground state's gap by 0.52 eV. Unless it is said below, a deep level stays put while those edges move, so its depth changes by that edge's shift.", "The remaining notes are on the crystal's structure and ground state.", "The gap in r²SCAN is typically 20 to 30% too narrow, by our tests.", "With spin–orbit coupling a gap in r²SCAN is usually too narrow, so it needn't be nearer the real one than the gap without."], "caution": "Some of these results are doubtful; see the notes after them.", "values": {"stable_charges": null, "transition_levels": null, "formation_energy_with_fermi_level_at_valence_band_top_eV": null, "formation_energy_with_fermi_level_in_mid_gap_eV": null}, "structure": {"cell": {"a": 14.317, "b": 4.434, "c": 8.643, "beta": 107.91}, "sites": [["Pb", "8f", 0.155, -0.0118, 0.0765], ["S", "4e", 0, 0.5463, 0.25], ["O", "8f", -0.0054, 0.2562, 0.6077], ["O", "8f", 0.0899, 0.3609, 0.2874], ["F", "8f", 0.2471, 0.4677, 0.1209]], "relaxed_in": "r²SCAN", "starting_structure": "a measured one from the Crystallography Open Database"}, "ground_state": {"method": "r²SCAN", "program": "our DFT code", "energy_above_hull_meV_per_atom": 0, "magnetic_order": "none"}, "notes_on_the_results": {"notes": ["Charges from +4 to −2 were calculated, in a supercell of 54 atoms whose images lie 9.6 Å apart. There, at one mean-value k-point, away from Γ, VASP relaxed 24 defect structures with PBEsol, and then, with r²SCAN, the best at each charge that the defect held. A relaxation stops, often at its first step in the second functional, once it is predicted to gain under 4 meV more in the first or 8 meV in the second, and that gain is counted. One that runs out of steps may have up to 50 meV left. The size correction (after Kumagai and Oba) uses a static permittivity of 20 to 40 by axis. Of two sites it is on the one that is lowest at a charge of −2, by 0.52 eV in PBEsol. Its other charges were started only there, and on another site its levels may differ.", "The defect's levels aren't settled, since at a charge of +4 and +3 the whole cell rearranged. Started from the same rearrangement, the perfect supercell gains nothing that matters in PBEsol, so the rearrangement is the defect's own, and reaches too far for this cell.", "The study goes on without counting those runs of the defect, so none of the numbers below is settled. As the Fermi level rises through the gap, the defect's charge goes from +4 to +3, then +2, then +1, then −1, then −2. (+4/+3) lies 0.62 eV above the valence-band top and 4.44 eV below the conduction-band bottom. (+3/+2) lies 1.15 eV above the valence-band top and 3.90 eV below the conduction-band bottom. (+2/+1) lies 1.57 eV above the valence-band top and 3.48 eV below the conduction-band bottom. (+1/−1) lies 2.08 eV above the valence-band top and 2.97 eV below the conduction-band bottom. It takes more than one electron at once (negative U), and there the charge 0 lies 0.34 eV higher. (−1/−2) lies 2.50 eV above the valence-band top and 2.55 eV below the conduction-band bottom.", "At a charge of −2, it has 1 S at 1.63 Å and 1 Pb at 2.39 Å, where O had 1 S at 1.48 Å, and lies 0.4 Å off the site. At a charge of −1, with one unpaired electron and 68% of the atoms' spin on one C, it has 1 S at 1.66 Å and 1 Pb at 2.40 Å, where O had 1 S at 1.48 Å. At a charge of +1, with one unpaired electron and 60% of the atoms' spin on one C, it has 1 O at 1.41 Å, where O had 1 S at 1.48 Å (of which 1 S is now 1.77 Å away), and lies 1.1 Å off the site, and 2 O atoms have moved 1.2 to 1.5 Å off their sites. At a charge of +2, it has 1 O at 1.27 Å, where O had 1 S at 1.48 Å (of which 1 S is now 1.82 Å away), and lies 1.2 Å off the site, and 2 O atoms have moved 1.3 to 1.7 Å off their sites. At a charge of +3, with one unpaired electron and 65% of the atoms' spin on one C, it has 1 O at 1.31 Å and 1 F at 1.39 Å, where O had 1 S at 1.48 Å (of which 1 S is now 1.76 Å away), and lies 1.0 Å off the site, and one F atom has moved 2.0 Å towards the defect's site.", "Formation energy, not settled: 4.77 eV with the Fermi level in mid-gap (−0.17 eV at the valence-band top and −0.28 eV at the conduction-band bottom), under the conditions of growth that favour the defect most, with chemical potentials, counted from the elements at 0 K, of −0.01 eV for C and −2.04 eV for O, in equilibrium with elemental S and solid Pb₂(CO₃)F₂ from the Materials Project. Where the energy is below zero, the defect would form until it had moved the Fermi level.", "At a charge of −1 the defect can capture an electron from the conduction-band bottom, which frees 2.55 eV. Its luminescence isn't settled, since its levels aren't, so these numbers are only for information. The atoms then move, by 9.6 amu^½ Å in mass-weighted distance, and give 1.31 eV to phonons, so the emission peaks at 1.24 eV. Of that relaxation, 0.57 eV is the correction for the cell's size, mostly for the ions' polarisation beyond it. The motion and its forces are only those within the cell. By the forces that set off that motion, the phonons' mean energy is 58 meV, and so the Huang–Rhys factor is 23. That makes the band 0.65 eV wide at half its height in the cold, and 0.72 eV at 300 K. The two states' parabolas cross 0.29 eV up, which is the classical barrier to capture without light. Any error in HSE06's gap passes into these energies.", "At a charge of +4 and +3 at least one starting structure didn't settle, or rearranged the whole cell, and is left out.", "These further numbers aren't settled. States at a charge of +4 and +3 aren't counted, since the whole cell rearranged. If they are counted, then by r²SCAN's own states, at +4, +3, +2, +1, 0, −1 and −2, (+4/+3) lies 1.27 eV above the valence-band top, and (+3/+1) lies 1.69 eV above the valence-band top.", "No charge more positive than +4 was calculated, though it may reach one, so a level may be missing, and the formation energy too high. Only the nearest neighbours are listed, so longer bonds may be left out."]}, "run_times": {"this_property": ["Our DFT code, r²SCAN single point (18 atoms, 36 k-points): 10 s on 4 vCPUs (AMD EPYC).", "Our DFT code, r²SCAN single point (18 atoms, 144 k-points): 8 s on 16 vCPUs (AMD EPYC).", "Our DFT code, HSE06 single point with band energies (18 atoms, 30 k-points, bands at 3 k-points): 94 s on 16 vCPUs (AMD EPYC).", "Our DFT code, r²SCAN single point with band energies (18 atoms, 80 k-points, bands at 4 k-points): 16 s on 4 vCPUs (AMD EPYC).", "Our DFT code, r²SCAN DFPT Γ-point phonons, permittivity and Born charges with their ground state (18 atoms, 36 k-points, further k-points of its own for the field's response): 27 s on 16 vCPUs (AMD EPYC).", "pydefect, finite-size charge corrections, 32 runs: 2 to 5 s each on 4 vCPUs, summing to 87 s.", "Its runs, timed or not, include those on the perfect crystal, and any on an element, but not those behind its hull of competing phases."]}}